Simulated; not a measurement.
{"formula": "La3TiO6", "space_group": "Cmc2_1", "property": "refractive index and optical absorption", "method": {"name": "r²SCAN+U by independent particles, moved to HSE06's gap, without excitons, local fields, phonons or spin–orbit coupling", "program": "dft", "known_error": "We have no test on magnets, and in our tests on 54 other crystals with direct gaps over 1.2 eV, it missed the refractive index measured below the gap by 3% on average."}, "notes": ["In a magnet one shift for all transitions is crude, and those within an ion's own shell, which colour many such crystals, are missing. r²SCAN+U misplaces the f levels of La, so the transitions from or to them are unreliable.", "HSE06 can hold up moments and open a false gap in a compound that is really a metal, as many with one d electron or a mixed valence are.", "The onsets share the error of HSE06's gap. In our tests on seven magnetic oxides of Ti or V, HSE06's gap was 0.9 to 2.2 eV wider than the measured one.", "The remaining notes are on the crystal's structure and ground state.", "r²SCAN+U can choose the wrong magnetic order, or give one to a crystal that really has none.", "A U can give moments to a compound with one d electron that really has none, as it does the metal SrVO₃, and VO₂, whose ions really pair."], "caution": "The crystal's structure or ground state is in some doubt; see the notes after the results.", "values": {"refractive_index_at_long_wavelengths": 2.06, "electronic_permittivity": 4.23, "refractive_index_at_589_nm": 2.09, "refractive_index_at_589_nm_by_polarisation": {"along a": 2.1, "along b": 2.15, "along c": 2.03}, "birefringence_at_long_wavelengths": 0.058, "birefringence_at_589_nm": 0.116, "abbe_number": null, "onset_of_direct_absorption_at_1_per_μm_eV": 1.89, "onset_above_band_gap_eV": 0.12, "onset_of_direct_absorption_at_10_per_μm_eV": 5.73, "direct_absorption_at_589_nm_per_μm": 6.2, "efficiency_of_an_ideal_solar_cell_0.5_μm_thick_by_direct_absorption_percent": 22.0}, "structure": {"cell": {"a": 9.489, "b": 11.819, "c": 5.759}, "sites": [["La", "4a", 0, 0.1046, 0], ["La", "8b", 0.195, 0.3923, 0.0393], ["Ti", "4a", 0, 0.3086, 0.5741], ["O", "4a", 0, 0.282, 0.2445], ["O", "4a", 0, 0.4492, 0.749], ["O", "8b", 0.1575, 0.2431, 0.7413], ["O", "8b", 0.1586, 0.0117, 0.2724]], "relaxed_in": "r²SCAN+U (U = 1.4 eV on Ti)", "starting_structure": "a calculated one from the Alexandria database"}, "ground_state": {"method": "r²SCAN+U", "program": "dft", "energy_above_hull_meV_per_atom": 75, "magnetic_order": "ferromagnetic", "kind_of_order_is_decided_in_this_method": false}, "notes_on_the_results": {"notes": ["Every transition is moved up by 0.82 eV, which makes the least direct gap 1.77 eV, as in HSE06. That is also its band gap, to within 0.02 eV.", "The transition across r²SCAN+U's least direct gap, at Γ, is forbidden or nearly so: its Kane energy 2|p|²/m is under 0.01 eV. No transition at that point up to 3.0 eV higher has a mean Kane energy of 1 eV.", "The polarisations' onsets lie close together: their spread, from where one reaches 1 per μm to where all do, is 0.05 eV.", "Up to 9 eV, the mean ε₂, smoothed, has peaks of 1.0 at 2.1 eV, 0.67 at 3.4 eV and 5.3 at 7.2 eV.", "Light of 589 nm lies above the direct gap, so the index there is the real part of a complex one, which we haven't tested and which can change fast with the wavelength. The mean index doesn't rise from 656 nm to 486, where it is 2.29 and 2.06, so it has no Abbe number.", "Sunlight (AM1.5G) offers 20.7 mA/cm² above the band gap of 1.76 eV, of which a film 500 nm thick on a mirror, with no reflection at its front, absorbs 16.4. With only the radiative loss of a perfect absorber with that gap, a film's efficiency would be 22.0%.", "The remaining notes are on the crystal's structure and ground state.", "The magnetic order is undecided, since the lowest states are too close to rank with confidence.", "The gap depends on the order: in r²SCAN+U and on the same k-points, another state, with opposed spins and no net moment, has a gap that is 0.07 eV wider."]}, "run_times": {"this_property": ["HSE06 single point with band energies (20 atoms, 36 k-points, bands at 1 k-point, spin-polarised): 4.9 min on 16 vCPUs (AMD EPYC).", "r²SCAN+U single point with independent-particle optics, 2 runs (20 atoms, 128 k-points, spin-polarised): 86 s (1 k-point for the optics, 109 empty bands) and 14 min (149 empty bands) on 16 vCPUs (AMD EPYC).", "Together these used 5.3 vCPU-hours."]}}